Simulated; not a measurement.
{"formula": "ScCoNi2Ga4", "space_group": "R-3m", "property": "magnetic ground state among collinear orders", "method": {"name": "r²SCAN", "program": "dft", "known_error": "On metals of V to Ni other than oxides and halides in our tests, it told rightly whether a magnet has a net moment or is an antiferromagnet in 82 of 96, made strong magnets' net moments 14% too large on average, and gave moments to 13 of 22 that have no magnetic order. Its competing phases and elements may have used any of our builds. Put on one zero, their energies agreed within 0.13 meV per atom in nine of ten, but about one magnetic run in fifty ended in another state."}, "notes": ["The moments are spins alone, and a site's is that within a sphere whose radius is about 0.4 of its atom's shortest bond.", "The polarisation is averaged over about 0.1 eV.", "Moments that are too large can reverse the polarisation's sign, as they do in iron.", "r²SCAN puts the magnetic metals Cr, Fe and Co too low in energy beside many of their compounds, so one that has been made can seem unstable, most of all where that element is among its competing phases.", "In our tests r²SCAN made most magnetic metals' net moments too large, a few by over half. A weak moment can be several times too large, and even a large one may not be real."], "caution": "Some of these results are doubtful; see the notes after them.", "values": {"magnetic_order": "ferromagnetic", "kind_of_order_is_decided_in_this_method": false, "net_moment_μB_per_formula_unit": 1.33, "magnetisation_T": 0.14, "site_moments_μB": {"Co": 1.18, "Ni": 0.16}, "spin_polarisation_at_fermi_level_percent": 24, "list_of_orders": [{"order": "parallel spins", "energy_meV_per_magnetic_atom": 0}, {"order": "spins opposed in 2/3 of the Co–Co pairs at 4.01 Å and 1/3 at 8.46 Å", "energy_meV_per_magnetic_atom": 2.5}, {"order": "spins opposed in 2/3 of the Co–Co pairs at 4.01 Å and 2/3 at 8.46 Å", "energy_meV_per_magnetic_atom": 3.2}, {"order": "spins opposed in 2/3 of the Co–Co pairs at 4.01 Å and half at 8.46 Å", "energy_meV_per_magnetic_atom": 3.7}]}, "structure": {"cell": {"a": 4.009, "c": 24.402}, "sites": [["Sc", "3a", 0, 0, 0], ["Co", "3b", 0, 0, 0.5], ["Ni", "6c", 0, 0, 0.2367], ["Ga", "6c", 0, 0, 0.1308], ["Ga", "6c", 0, 0, 0.399]], "relaxed_in": "r²SCAN", "starting_structure": "a calculated one from the Alexandria database"}, "ground_state": {"method": "r²SCAN", "program": "dft", "energy_above_hull_meV_per_atom": 104}, "notes_on_the_results": {"notes": ["By their coarse meshes of k-points, the list's energies can be several meV off.", "The magnetic order is undecided, since the lowest states are too close to rank with confidence. One of them has opposed spins and no net moment, and the values are for another.", "This is the lowest state found from eight collinear starts. The list's distances and energies, per Co, are from rougher runs with fewer k-points, on the structure relaxed from parallel spins. With the two compared states relaxed and with the full k-points, the best other state (spins opposed in 2/3 of the pairs at 4.01 Å and 2/3 at 8.46 Å) lies 1.2 meV per Co higher. The list leaves out further states, from +6.7 up."]}}